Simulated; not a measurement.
{"formula": "C7H6CuMo2N4O7", "space_group": "P-1", "property": "effective masses", "method": {"name": "r²SCAN+rVV10 without spin–orbit coupling or phonons, as the bare bands' conductivity masses, averaged over each edge's carriers at 300 K", "program": "The DFT code and BoltzTraP2 26.3.1"}, "notes": ["A carrier's mass is the harmonic mean over directions.", "The distance to the next band is the least at one k-point, among the states within 0.1 eV of the edge.", "The moments are held in their order, which a real crystal may have lost at 300 K. Another order, even of nearly the same energy, can halve or double a heavy mass.", "Values are capped at 50 mₑ. A heavier mass is only rough, and the interpolation's noise can make it far too light.", "Coordinates of k are in the reciprocal axes of the conventional cell.", "The remaining notes are on the crystal's structure and ground state.", "r²SCAN binds monovalent Cu in oxides too weakly against divalent Cu and the metal, by about 0.1 eV for each Cu atom in our test against measurement. So it makes Cu₂O unstable against CuO and Cu, though the real one is stable.", "Without a U, the gap in r²SCAN+rVV10 of a compound with moments on an open d shell can be several times too narrow.", "r²SCAN+rVV10 can choose the wrong magnetic order, or give one to a crystal that really has none."], "caution": "Some of these results are doubtful; see the notes after them.", "values": {"electron_mass_mₑ": 27, "electron_masses_by_direction_mₑ": {"at 23° from [1−1−1]": 20, "at 17° from [110]": 27, "at 7° from [101]": 47}, "electron_mass_within_layers_mₑ": 31, "electron_density_of_states_mass_mₑ": 11, "effective_density_of_conduction_states_at_300_K_per_cm3": 8.6e+20, "conduction_bottom_at": "zone-boundary point k = (0.5, −0.5, 0)", "distance_to_the_next_conduction_band_of_its_spin_eV": 0.01, "hole_mass_mₑ": 43, "hole_masses_by_direction_mₑ": {"along b": 17, "at 19° from a": "over 50", "at 19° from the normal to the ab plane": "over 50"}, "hole_mass_within_layers_mₑ": "over 50", "hole_density_of_states_mass_mₑ": 16, "effective_density_of_valence_states_at_300_K_per_cm3": 1.6e+21, "valence_top_at": "zone-boundary point k = (0.5, 0, 0)", "distance_to_the_next_valence_band_of_its_spin_eV": 0.26}, "structure": {"cell": {"a": 5.088, "b": 9.415, "c": 12.194, "alpha": 110.54, "beta": 94.09, "gamma": 90.74}, "sites": [["Cu", "2i", 0.2483, 0.0719, 0.1193], ["Mo", "2i", 0.1728, 0.0662, 0.7229], ["Mo", "2i", 0.3713, 0.1177, 0.4395], ["C", "2i", 0.0361, 0.6557, 0.7192], ["C", "2i", 0.0667, 0.5007, 0.6646], ["C", "2i", 0.1963, 0.7355, 0.0229], ["C", "2i", 0.2744, 0.5477, 0.2335], ["C", "2i", 0.306, 0.3926, 0.182], ["C", "2i", 0.3114, 0.6096, 0.9486], ["C", "2i", 0.4958, 0.3281, 0.0991], ["O", "2i", 0.0436, 0.1605, 0.4126], ["O", "2i", 0.0543, -0.0029, 0.8297], ["O", "2i", 0.1227, 0.8777, 0.3373], ["O", "2i", 0.3148, 0.2409, 0.8062], ["O", "2i", 0.3398, 0.0447, 0.5685], ["O", "2i", 0.4883, 0.9265, 0.7078], ["O", "2i", 0.485, 0.7069, 0.4841], ["N", "2i", 0.0913, 0.5949, 0.3092], ["N", "2i", 0.1516, 0.2926, 0.2077], ["N", "2i", 0.3136, 0.8637, 0.0194], ["N", "2i", 0.4991, 0.175, 0.055], ["H", "2i", 0.0354, 0.7421, 0.077], ["H", "2i", 0.0832, 0.716, 0.3442], ["H", "2i", 0.1642, 0.738, 0.7037], ["H", "2i", 0.2137, 0.4527, 0.603], ["H", "2i", 0.2662, 0.4907, 0.9303], ["H", "2i", 0.3942, 0.6338, 0.2174]], "relaxed_in": "r²SCAN+rVV10", "starting_structure": "a measured one from the Crystallography Open Database"}, "ground_state": {"method": "r²SCAN+rVV10", "program": "dft", "energy_above_hull_meV_per_atom": 199, "magnetic_order": "antiferromagnetic"}, "notes_on_the_results": {"notes": ["Holes, whose edge lies at the zone-boundary point k = (0.5, 0, 0): 16.9 mₑ along b, 120 at 19° from a and 420 at 19° from the normal to the ab plane, with a harmonic mean of 42.8. Within the layers the mass runs from 89 mₑ along [10−1] to 140 at 21° from the normal to the bc plane, with a harmonic mean of 110. Their density-of-states mass, with all bands and valleys, is 16.1 mₑ. At the edge's own wavevector, the next band of its spin lies 0.41 eV lower. Among the states within 0.1 eV of the edge, that vertical distance falls to about 0.26 eV.", "HSE06 puts the valence top at Γ, so the holes' masses may differ from these.", "The remaining notes are on the crystal's structure and ground state.", "Its volume ends 7% smaller than in the measured structure from which it began. The calculation leaves out thermal and zero-point expansion."], "on_the_method": {"known_error": "We have no test on magnets or on bands as narrow as its electrons' and holes', whose masses depend strongly on the functional, and whose real carriers often hop as small polarons."}}, "run_times": {"this_property": ["r²SCAN+rVV10 single point with band energies, 6 runs (54 atoms, 84 k-points, spin-polarised): from 92 s (bands at 1 k-point) to 8.7 min (bands at 320 k-points) on 16 vCPUs (AMD EPYC), summing to 26 min.", "BoltzTraP2, band interpolation and Boltzmann transport (54 atoms, 12 bands, 332 irreducible k-points): 6 s on 4 vCPUs (AMD EPYC).", "Together these used 6.9 vCPU-hours."]}}